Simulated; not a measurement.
{"formula": "Na3Sr3GaP4", "space_group": "P6_3mc", "property": "surface energy and band edges", "of": {"face": "(1 0 -1 0)", "termination": "Sr, with 2 Na at 0.72 Å beneath it as cut"}, "method": {"name": "r²SCAN+rVV10 on a slab, with HSE06 for the band edges that are marked so", "program": "dft", "known_error": "In our tests on ten faces, ionisation energies were on average 0.4 eV off in HSE06 and 0.8 in r²SCAN, and up to 1.1 and 1.7 too low (MgO), and seven faces' affinities 0.3 and 0.4 eV off on average, and up to 0.9 and 1.2; the surface energy is untested."}, "notes": ["The cut breaks 8.7 Sr–P (3.20 to 3.44 Å) and 5.8 Na–P (2.86 Å) bonds per nm², for the two new faces together.", "The slab is bare and stoichiometric. A learned potential (PET-OMat) chose its cut and starting positions, from which r²SCAN+rVV10 relaxed it, with its middle held. A reconstruction may have been missed."], "caution": "The crystal's structure or ground state is in some doubt; see the notes after the results.", "structure": {"cell": {"a": 9.335, "c": 7.356}, "sites": [["Na", "6c", 0.1342, 0.8658, 0], ["Sr", "6c", 0.4775, 0.5225, 0.3311], ["Ga", "2b", "1/3", "2/3", 0.7061], ["P", "2b", "1/3", "2/3", 0.0445], ["P", "6c", 0.1904, 0.8096, 0.6117]], "relaxed_in": "r²SCAN+rVV10", "starting_structure": "a measured one from the Crystallography Open Database", "slab": {"atoms": 66, "thickness_A": 24.3, "surface_cell": {"a": 7.36, "b": 9.33, "gamma": 90.0}}}, "values": {"surface_energy_J_per_m2": 0.63, "ionisation_energy_eV": 2.4, "electron_affinity_eV": 1.4, "ionisation_energy_hse06_eV": 2.52, "electron_affinity_hse06_eV": 1.11, "gap_at_face_eV": 1.01, "tensile_surface_stress_averaged_over_directions_N_per_m": 0.4, "outer_atoms_move_out_from_slab_middle_A": {"Sr": -0.13}}, "ground_state": {"method": "r²SCAN+rVV10", "program": "dft", "energy_above_hull_meV_per_atom": 0, "magnetic_order": "none"}, "notes_on_the_results": {"notes": ["The remaining notes are on the crystal's structure and ground state.", "At its size, the gap in r²SCAN+rVV10 is typically 20 to 40% too narrow, by our tests, and can be under half the real one."]}, "run_times": {"this_property": ["The learned potential PET-OMat, first guess at the structure, which DFT may not use (22 atoms): 10 s on 4 vCPUs (AMD EPYC).", "The learned potential PET-OMat, screening and relaxations of candidate slabs, 3 runs (at most 128 atoms): from 1.8 min (1 face) to 4.6 min (12 faces) on 16 vCPUs, summing to 9.4 min.", "r²SCAN+rVV10 relaxation in a fixed cell (44 atoms, 6 k-points, cell with vacuum, 4 steps): 46 s on 4 vCPUs (AMD EPYC 9R45).", "r²SCAN+rVV10 single point, 2 runs: 14 s (22 atoms, 3×3×3 k-mesh) and 58 s (44 atoms, 9 k-points, cell with vacuum) on 4 vCPUs (Intel Xeon 6975P-C).", "r²SCAN+rVV10 single point (44 atoms, 30 k-points): 17 s on 16 vCPUs (AMD EPYC).", "r²SCAN+rVV10 relaxation in a fixed cell, 8 runs (cell with vacuum): from 24 s (44 atoms, 4 k-points, 6 steps) to 4.1 min (132 atoms, 6 k-points, 6 steps) on 16 vCPUs (AMD EPYC), summing to 12 min.", "r²SCAN+rVV10 single point, 23 runs: from 15 s (22 atoms, 324 k-points) to 11 min (132 atoms, 24 k-points, cell with vacuum) on 16 vCPUs, summing to 51 min.", "r²SCAN+rVV10 single point, 5 runs: from 21 s (22 atoms, 45 k-points) to 46 s (22 atoms, 60 k-points) on 4 vCPUs (AMD EPYC), summing to 2.6 min.", "r²SCAN+rVV10 single point with band energies, 3 runs (cell with vacuum): from 42 s (66 atoms, 9 k-points, bands at 6 k-points) to 6.0 min (132 atoms, 6 k-points, bands at 14 k-points) on 16 vCPUs (AMD EPYC), summing to 8.2 min.", "r²SCAN+rVV10 single point with band energies, 2 runs (22 atoms, bands at 1 k-point): 19 s (3×3×3 k-mesh) and 22 s (36 k-points) on 4 vCPUs (AMD EPYC).", "HSE06 single point (22 atoms, 36 k-points): 22 s on 32 vCPUs (AMD EPYC).", "HSE06 single point, 3 runs (44 atoms, cell with vacuum): from 42 s (4 k-points) to 3.2 min (9 k-points) on 16 vCPUs (AMD EPYC), summing to 6.0 min.", "Together these used 24 vCPU-hours.", "These runs were for 5 cuts of its faces together."]}}